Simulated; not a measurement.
{"formula": "C21H24O11", "space_group": "P1", "property": "Bader charges", "method": {"name": "r²SCAN+rVV10, with Bader's analysis of the density", "program": "our DFT code", "known_error": "In our tests on over 100 crystals, our DFT code's and VASP's mean charges of an element differed by 0.01 e in the median, and by about 0.3 e at most, in perchlorates, where our DFT code's match a calculation with all the electrons."}, "notes": ["Sites are numbered by element in the order of the structure's list, and are given only where an element's atoms differ by 0.05 e or more.", "A Bader charge is not an oxidation state: in a salt it's usually smaller, and in an alloy it also counts how the atoms share the space.", "Our own script averages the atoms' charges, and gives any maximum of the density on a bond between two like atoms of a non-metal or metalloid to those atoms.", "The remaining notes are on the crystal's structure and ground state.", "In a crystal of molecules, the gap in r²SCAN+rVV10 was typically 35 to 45% narrower than by G₀W₀ in our tests."], "structure": {"cell": {"a": 5.648, "b": 8.773, "c": 11.314, "alpha": 102.1, "beta": 92.63, "gamma": 104.29}, "sites": [["C", "1a", 0, 0, 0], ["C", "1a", -0.001, 0.5835, 0.4018], ["C", "1a", 0.023, 0.2454, 0.1638], ["C", "1a", 0.0678, 0.9201, 0.098], ["C", "1a", 0.0895, 0.2525, 0.6298], ["C", "1a", 0.1395, 0.6625, 0.026], ["C", "1a", 0.189, 0.6632, 0.5074], ["C", "1a", 0.2038, 0.0485, 0.208], ["C", "1a", 0.3364, 0.5794, 0.9969], ["C", "1a", 0.4554, 0.0442, 0.3786], ["C", "1a", 0.5093, 0.209, 0.434], ["C", "1a", 0.6052, 0.9487, 0.4048], ["C", "1a", 0.632, 0.3048, 0.818], ["C", "1a", 0.6492, 0.2578, 0.9363], ["C", "1a", 0.6922, 0.7416, 0.7068], ["C", "1a", 0.7163, 0.277, 0.5162], ["C", "1a", 0.8116, 0.0185, 0.4872], ["C", "1a", 0.8696, 0.183, 0.5435], ["C", "1a", 0.8732, 0.1302, 0.0494], ["C", "1a", 0.8982, 0.8596, 0.7917], ["C", "1a", 0.9009, 0.3712, 0.2244], ["H", "1a", 0.1642, 0.0528, 0.9606], ["H", "1a", 0.1502, 0.5947, 0.5781], ["H", "1a", 0.1927, 0.165, 0.6452], ["H", "1a", 0.1813, 0.7864, 0.5451], ["H", "1a", 0.2034, 0.3051, 0.1403], ["H", "1a", 0.2553, 0.4543, 0.9502], ["H", "1a", 0.3712, 0.6597, 0.482], ["H", "1a", 0.3772, 0.1199, 0.1849], ["H", "1a", 0.4676, 0.6422, 0.9441], ["H", "1a", 0.3889, 0.2808, 0.4126], ["H", "1a", 0.4396, 0.5816, 0.0817], ["H", "1a", 0.4848, 0.3633, 0.8119], ["H", "1a", 0.5319, 0.7906, 0.7098], ["H", "1a", 0.5623, 0.8224, 0.3586], ["H", "1a", 0.5928, 0.1944, 0.7462], ["H", "1a", 0.6384, 0.6285, 0.7366], ["H", "1a", 0.6886, 0.0753, 0.0701], ["H", "1a", 0.744, 0.7197, 0.6146], ["H", "1a", 0.7598, 0.4038, 0.5615], ["H", "1a", 0.7324, 0.3165, 0.26], ["H", "1a", 0.807, 0.3819, 0.8045], ["H", "1a", 0.8602, 0.4431, 0.1624], ["H", "1a", 0.9316, 0.9457, 0.5069], ["H", "1a", 0.9053, 0.8439, 0.1254], ["O", "1a", 0.053, 0.1505, 0.2495], ["O", "1a", 0.0756, 0.4721, 0.3239], ["O", "1a", 0.0933, 0.9289, 0.7642], ["O", "1a", 0.1597, 0.3942, 0.6839], ["O", "1a", 0.2318, 0.8252, 0.0541], ["O", "1a", 0.2518, 0.9684, 0.2975], ["O", "1a", 0.4982, 0.2541, 0.0089], ["O", "1a", 0.7988, 0.6087, 0.3883], ["O", "1a", 0.8333, 0.8804, 0.9067], ["O", "1a", 0.8561, 0.2102, 0.9523], ["O", "1a", 0.9246, 0.5976, 0.0277]], "relaxed_in": "r²SCAN+rVV10", "starting_structure": "a measured one from the Crystallography Open Database"}, "values": {"mean_charges_e": {"C": 0.53, "H": 0.08, "O": -1.18}, "charges_of_unlike_sites_e": {"C1": 0.46, "C2": 1.62, "C3": 0.49, "C4": 0.47, "C5": 1.0, "C6": 1.6, "C7": -0.05, "C8": 1.06, "C9": -0.02, "C10": 0.49, "C11": -0.03, "C12": 0.01, "C13": -0.03, "C14": 1.62, "C15": -0.04, "C16": -0.02, "C17": -0.02, "C18": -0.02, "C19": 0.47, "C20": 1.62, "C21": 0.44, "H1": 0.14, "H2": 0.09, "H3": 0.05, "H4": 0.06, "H5": 0.08, "H6": 0.08, "H7": 0.07, "H8": 0.06, "H9": 0.08, "H10": 0.1, "H11": 0.07, "H12": 0.08, "H13": 0.07, "H14": 0.1, "H15": 0.05, "H16": 0.07, "H17": 0.08, "H18": 0.07, "H19": 0.07, "H20": 0.06, "H21": 0.08, "H22": 0.11, "H23": 0.08, "H24": 0.1, "O1": -1.1, "O2": -1.15, "O3": -1.24, "O4": -1.19, "O5": -1.15, "O6": -1.17, "O7": -1.25, "O8": -1.25, "O9": -1.14, "O10": -1.14, "O11": -1.24}, "mean_basin_volumes_Å3": {"C": 8.2, "H": 6.2, "O": 16.2}}, "ground_state": {"method": "r²SCAN+rVV10", "program": "our DFT code", "energy_above_hull_meV_per_atom": 222, "magnetic_order": "none"}, "notes_on_the_results": {"notes": ["The basins leave out 5% of the cell, where the density is under 0.001 electrons per bohr³.", "The remaining notes are on the crystal's structure and ground state.", "Its volume ends 6% smaller than in the measured structure from which it began. The calculation leaves out thermal and zero-point expansion."]}, "run_times": {"this_property": ["Our DFT code, r²SCAN+rVV10 single point with Bader charges (56 atoms, 84 k-points): 47 s on 16 vCPUs (Intel Xeon)."]}}